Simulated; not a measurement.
{"formula": "SrAgSi3", "space_group": "I4mm", "property": "electric field gradients and quadrupole couplings", "method": {"name": "r²SCAN", "program": "dft", "known_error": "In our tests on 74 crystals, 83 quadrupole couplings of various elements lay typically 10% from the measured ones, and within 25% four times in five, though small ones can be far off."}, "notes": ["The gradients are for atoms at rest. Vzz is the tensor's principal value of largest size. A coupling is the size of eQVzz/h, for the isotope's tabulated quadrupole moment Q (Stone, IAEA, INDC(NDS)-0833, 2021). A site's number counts its element's sites in the structure's order."], "caution": "Some of these results are doubtful; see the notes after them.", "values": {"sites": {"Sr": {"Vzz_1e21_V_per_m2": 1.33, "asymmetry": 0.0, "Vzz_axis": "along c", "isotope": "87Sr", "quadrupole_coupling_size_MHz": 9.81, "highest_NQR_line_MHz": 1.64}, "Ag": {"Vzz_1e21_V_per_m2": -3.73, "asymmetry": 0.0}, "Si1": {"Vzz_1e21_V_per_m2": -2.76, "asymmetry": 0.0}, "Si2": {"Vzz_1e21_V_per_m2": -4.02, "asymmetry": 0.09}}}, "structure": {"cell": {"a": 4.402, "c": 10.191}, "sites": [["Sr", "2a", 0, 0, 0], ["Ag", "2a", 0, 0, 0.3735], ["Si", "2a", 0, 0, 0.6249], ["Si", "4b", 0, 0.5, 0.2433]], "relaxed_in": "r²SCAN", "starting_structure": "a guess, made by putting other elements into a known structure and scaling its cell"}, "ground_state": {"method": "r²SCAN", "program": "dft", "energy_above_hull_meV_per_atom": 137, "magnetic_order": "none"}, "notes_on_the_results": {"notes": ["At Ag, Si1 and Si2, a coarser mesh of k-points may change the gradient by up to a quarter, or by 0.04 × 10²¹ V/m² where it is small."]}, "run_times": {"this_property": ["r²SCAN single point with electric field gradients, 2 runs (5 atoms): 31 s (2,025 k-points) and 34 s (4,000 k-points) on 4 vCPUs (Intel Xeon)."]}}